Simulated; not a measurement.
{"formula": "TlSrPO4", "space_group": "P2_1/m", "property": "refractive index and optical absorption", "method": {"name": "r²SCAN+rVV10 by independent particles, moved to HSE06's gap, without excitons, local fields, phonons or spin–orbit coupling", "program": "dft", "known_error": "In our tests on 54 crystals with direct gaps over 1.2 eV, it missed the refractive index measured below the gap by 3% on average, while Abbe numbers were about a quarter too high, and absorption near the edge was often only half the measured."}, "notes": ["Local fields would lower the index and the absorption most for light polarised perpendicular to its layers. In our tests on four layered semiconductors, that index less the one within the layers was 0.2 to 0.6 too high, so a large birefringence may be half the real one, and a small one many times too small or of the wrong sign. If p, d or f levels of Tl form a band edge, spin–orbit coupling mixes them, which can shrink the spread between polarisations.", "The onsets share the error of HSE06's gap. In our tests on 56 compounds of Tl, Pb or Bi, HSE06 without spin–orbit coupling missed the measured gap by 0.5 eV on average, and was usually too wide.", "Coordinates of k are in the reciprocal axes of the conventional cell.", "The remaining notes are on the crystal's structure and ground state.", "The gap in r²SCAN+rVV10 is typically 20 to 30% too narrow, by our tests.", "With spin–orbit coupling a gap in r²SCAN+rVV10 is usually too narrow, so it needn't be nearer the real one than the gap without."], "caution": "Some of these results are doubtful; see the notes after them.", "structure": {"cell": {"a": 6.137, "b": 5.413, "c": 7.454, "beta": 105.77}, "sites": [["Tl", "2e", 0.25, 0.25, 0.0832], ["Sr", "2e", 0.2484, 0.25, 0.5865], ["P", "2e", 0.7708, 0.25, 0.6625], ["O", "2e", 0.6312, 0.25, 0.8055], ["O", "2e", 0.6118, 0.25, 0.4617], ["O", "4f", 0.0733, 0.5199, 0.3106]], "relaxed_in": "r²SCAN+rVV10", "starting_structure": "a calculated one from the Alexandria database"}, "values": {"refractive_index_at_long_wavelengths": 1.78, "electronic_permittivity": 3.17, "refractive_index_at_589_nm": 1.81, "refractive_index_at_589_nm_by_polarisation": {"at 6° from a": 1.79, "along b": 1.82, "nearly perpendicular to the ab plane": 1.83}, "birefringence_at_long_wavelengths": 0.032, "birefringence_at_589_nm": 0.036, "abbe_number": 36, "onset_of_direct_absorption_at_1_per_μm_eV": 5.5, "onset_above_band_gap_eV": 0.02, "onset_of_direct_absorption_at_10_per_μm_eV": 5.74, "direct_absorption_at_589_nm_per_μm": 0, "efficiency_of_an_ideal_solar_cell_0.5_μm_thick_by_direct_absorption_percent": 0.0}, "ground_state": {"method": "r²SCAN+rVV10", "program": "dft", "energy_above_hull_meV_per_atom": 84, "magnetic_order": "none"}, "notes_on_the_results": {"notes": ["Every transition is moved up by 0.85 eV, which makes the least direct gap 5.50 eV, as in HSE06. That is also its band gap, to within 0.02 eV.", "The transition across r²SCAN+rVV10's least direct gap, at the zone-boundary point k = (0.5, 0.5, 0), is allowed: its Kane energy 2|p|²/m is 1.07 eV, as a mean over polarisations. Several states lie at each end, and the Kane energy is summed over those at one end.", "Some polarisation reaches 1 per μm at 5.50 eV, and at 5.68 eV all of them do, a spread of 0.19 eV. The first polarisation lies along b and the last at 14° from c, 90° apart.", "Up to 12 eV, the mean ε₂, smoothed by 0.1 eV, has peaks of 3.2 at 6.5 eV, 4.1 at 7.4 eV and 3.3 at 10.0 eV.", "Spin–orbit coupling, which is left out, narrows the least direct gap by 0.22 eV, and may move the onsets by as much."]}, "run_times": {"this_property": ["HSE06 single point with band energies (14 atoms, 24 k-points, bands at 9 k-points): 28 s on 16 vCPUs (Intel Xeon).", "r²SCAN+rVV10 single point with independent-particle optics (14 atoms, 72 k-points, 36-point k-mesh for the optics, 111 bands, k·p interpolation between the k-points): 76 s on 4 vCPUs (Intel Xeon).", "r²SCAN+rVV10 single point with independent-particle optics (14 atoms, 72 k-points, 1 k-point for the optics, 40 empty bands): 46 s on 4 vCPUs (Intel Xeon).", "Together these used 16 vCPU-minutes."]}}